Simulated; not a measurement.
{"formula": "NaLa6FeI12", "space_group": "R-3", "property": "relaxed structure and formation energy", "method": {"name": "r²SCAN+rVV10", "program": "our DFT code"}, "notes": ["A learned potential took the relaxation's first steps, and DFT finished it. No distortion of lower symmetry was looked for, except any that an order of spins or orbitals brings, so the crystal may be unstable against one.", "The values with spin–orbit coupling rest on a further run, with no atom moved and the spins started along c. All the others leave it out. In our tests on six compounds, our DFT code and VASP differed by 0.01 eV per atom on average in the coupling's effect on the formation energy.", "The hull is built from a list of measured and predicted phases of these elements, in the same method. Most of those were relaxed by a learned potential and then loosely by DFT, which in a few left the potential's cell as it was.", "In our tests the cohesive energies of 22 transition metals missed by 0.4 eV per atom on average, and a compound carries its elements' errors in proportion.", "A label such as I1 counts that element's sites, in the structure's order.", "Our list of phases has no other structure of this formula, so none was compared.", "Its gap is called direct or indirect in the zone of the magnetic cell, which is twice as large as the crystal's primitive cell and folds its bands.", "Without a U, the gap in r²SCAN+rVV10 of a compound with moments on an open d shell can be several times too narrow.", "r²SCAN+rVV10 can choose the wrong magnetic order, or give one to a crystal that really has none.", "r²SCAN puts the magnetic metals Cr, Fe and Co too low in energy beside many of their compounds, so this crystal's energy above the hull may be too high."], "caution": "Some of these results are doubtful; see the notes after them.", "values": {"formation_energy_eV_per_atom": -1.485, "energy_above_hull_meV_per_atom": 32, "cohesive_energy_eV_per_atom": 3.93, "band_gap_eV": 1.18, "gap_is_direct": false, "least_direct_gap_eV": 1.2, "density_g_per_cm3": 4.95, "volume_Å3_per_atom": 40.87, "magnetic_order": "antiferromagnetic", "kind_of_order_is_decided_in_this_method": false, "net_moment_μB_per_formula_unit": 0.0, "formation_energy_with_spin_orbit_eV_per_atom": -1.471, "band_gap_with_spin_orbit_eV": 1.14, "dimensions_of_bonding": 3, "is_polar": false, "nearest_neighbours_Å": {"La–Fe": 2.85, "Na–I": 3.18, "La–I": 3.22}, "neighbours": {"Na": "6 I at 3.18 Å [NaI₆ octahedron]", "La": "1 Fe at 2.85 Å, 5 I (2 at 3.22, 2 at 3.25 and 1 at 3.38 Å) and 4 La (2 at 4.01 and 2 at 4.04 Å)", "Fe": "6 La at 2.85 Å [octahedron]", "I1": "3 La (2 at 3.25 and 1 at 3.38 Å)", "I2": "1 Na at 3.18 Å and 2 La at 3.22 Å"}, "lowest_mixture_of_other_formulas": [{"formula": "LaI2", "space_group": "P6_3/mmc", "share_of_atoms": 0.75, "formation_energy_eV_per_atom": -1.654, "structure_is_by_analogy": true}, {"formula": "LaI", "space_group": "P6_3/mmc", "share_of_atoms": 0.1, "formation_energy_eV_per_atom": -1.293, "structure_is_from": "the Materials Project"}, {"formula": "NaI", "space_group": "Fm-3m", "share_of_atoms": 0.1, "formation_energy_eV_per_atom": -1.472, "structure_is_from": "the Materials Project"}, {"formula": "Fe", "share_of_atoms": 0.05}], "energy_above_that_mixture_meV_per_atom": 32}, "structure": {"cell": {"a": 16.058, "c": 10.98}, "sites": [["Na", "3a", 0, 0, 0], ["La", "18f", 0.0452, 0.1614, 0.3494], ["Fe", "3b", 0, 0, 0.5], ["I", "18f", 0.0186, 0.5876, 0.1652], ["I", "18f", 0.0514, 0.1832, 0.8363]], "relaxed_in": "r²SCAN+rVV10", "before_relaxation": {"source": "a calculated one from the Open Quantum Materials Database", "space_group": "R-3", "cell": {"a": 16.28, "c": 11.24}, "sites": [["Na", "3a", 0, 0, 0], ["La", "18f", 0.0435, 0.1592, 0.3539], ["Fe", "3b", 0, 0, 0.5], ["I", "18f", 0.0212, 0.5864, 0.1617], ["I", "18f", 0.0498, 0.1789, 0.8297]]}}, "notes_on_the_results": {"notes": ["Its opposed spins lie so far apart that its lead over parallel ones probably comes from another filling of the orbitals, and not from their coupling, so the kind of order isn't decided.", "Through its 6 I, Na shares edges with 6 La. Through its 5 I, La shares edges with 1 Na and 1 La, and corners with 6 La (La–I–La 77 to 173°). That count leaves out Fe.", "The formation energy is relative to bcc Na, double hcp La, ferromagnetic bcc Fe and solid I₂.", "The LaI₂ in the mixture lies 9 meV per atom below a measured form, which is in space group I4/mmm (COD 1529708)."], "on_the_method": {"known_error": "On compounds with a large volume per atom in our tests, it missed measured formation enthalpies by 0.06 eV per atom and volumes by 1.7% on average. Its competing phases and elements may have used any of our builds. Put on one zero, their energies agreed within 0.13 meV per atom in nine of ten, but about one magnetic run in fifty ended in another state."}}, "run_times": {"relaxation_and_ground_state": ["Our DFT code, r²SCAN+rVV10 single point, 12 runs: from 8 s (20 atoms, 3×3×3 k-mesh, light settings) to 61 s (40 atoms, 16 k-points, spin-polarised, light settings) on 16 vCPUs (AMD EPYC), summing to 6.1 min.", "Our DFT code, r²SCAN+rVV10 relaxation, 5 runs (spin-polarised): from 35 s (20 atoms, 4×4×4 k-mesh, 2 steps) to 2.7 min (40 atoms, 3×3×3 k-mesh, 7 steps) on 16 vCPUs (AMD EPYC), summing to 5.8 min.", "Our DFT code, r²SCAN+rVV10 single point with band energies, 3 runs (40 atoms, spin-polarised): from 35 s (4 k-points, bands at 7 k-points) to 2.4 min (32 k-points, bands at 30 k-points) on 16 vCPUs (AMD EPYC), summing to 4.4 min.", "Our DFT code, r²SCAN+rVV10+SOC single point with band energies (40 atoms, 4 k-points, bands at 7 k-points): 2.6 min on 16 vCPUs (AMD EPYC).", "Together these used 5.0 vCPU-hours."]}}